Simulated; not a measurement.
{"subject": "Diffusion of one Ir adatom on Al(111) under 1.5% of biaxial tension", "series": ["Adatoms on Al(111) under 1.5% of biaxial tension, in which the adatom changes", "Ir adatoms on Al(111), under strain, in which the biaxial strain changes"], "substrate": "The cell has Al₆₄ and one adatom, in 11.45 × 11.45 Å at 60°, and is 22.4 Å high. It was cut from the fcc crystal (a = 3.990 Å in r²SCAN+rVV10), with close-packed rows along x, and its lowest 32 atoms are held. The clean slab was relaxed in each semilocal method, also from one random shake, which found nothing lower by over 0.02 eV. No other reconstruction was tried, whatever the real face does.", "method": {"r²SCAN+rVV10": "Plane-wave PAW in the DFT code, with a cutoff of 570 eV (the middle of a smooth one), 3 × 3 k-points centred on Γ, Gaussian smearing of 0.15 eV extrapolated to zero, and a dipole correction. Sites and saddles were run without spin, unless a test of each found a lower magnetic state. Each site and saddle is converged to 0.03 eV/Å on DFT's own forces, and each saddle's DFT curvature along its path is negative or nearly zero, unless a doubt says otherwise. Forces had an SCF tolerance of 1e-6 eV an atom, which is looser than the default. Each energy had the default, and the program's search for lower electronic states.", "PBEsol": "Converged in the same way at its own lattice constant (+0.6%), with a cutoff of 420 eV. Its points began at r²SCAN+rVV10's, and it had no search of its own for other sites or paths.", "RPBE": "Converged in the same way at its own lattice constant (+1.9%), with a cutoff of 420 eV. Its points began at r²SCAN+rVV10's, and it had no search of its own for other sites or paths.", "search": "The learned potential PET-MAD-S v1.6.0 and then PET-OMAD-S v1.0.0, corrected to this case's 27 r²SCAN+rVV10 points, proposed the structures. From 6 unlike places it found 4 sites and traced 7 paths between sites, and 3 exchanges with one surface atom, of which DFT followed the lowest if it came within about 0.6 eV of the hops. Every energy here is DFT's, but which sites a saddle joins, and the stability of each point in other directions, rest on that corrected potential.", "left_out": "The energies have no zero-point or thermal part, and no spin–orbit coupling. The cell is neutral, and the surface has no defects but those named."}, "known_errors": ["No measurement on a strained, capped, alloyed or partly covered metal was compared. Against 87 measured barriers on flat faces, mostly of metals, r²SCAN+rVV10's median error is 26% (0.08 eV), more often too high than too low, which misses our mark of 20%. Between cases that share an adatom or a substrate and differ by over 0.1 eV, it has the right order in 169 of 186 pairs, with a mean error of 47% of the mean difference. The measurements have errors too, and those of different laboratories sometimes differ severalfold. On the 67 that all three have, the median errors are 25% in r²SCAN+rVV10, 26% in PBEsol and 19% in RPBE.", "Against 26 measured adsorption energies of metal atoms, nearly all on metals, r²SCAN+rVV10's median error is 26% (0.53 eV; always guessing the measured median gives 15%), and it binds too strongly in 21. That misses our mark of 10%.", "A harder search from other starts, begun on another potential, was made for 24 random cases of this sort. It changed none of 31 barriers by over 0.03 eV, and 2 more had a value in only one of the searches. Rearranged structures are only met by chance, and it met one over 0.1 eV below the usual search's lowest in 1 of those cases. In one its lowest site was 1.6 eV (20%) higher.", "In 15 random cases on flat metals, two more layers with a finer k-mesh and more vacuum changed barriers by a mean of 0.01 eV (2% of their mean size) and at most 0.03 eV, and adsorption energies by a mean of 0.04 eV (1% or less of their mean size) and at most 0.14 eV. In 1 case the larger cell gave no barrier. In one more the two cells' lowest sites were unlike structures, 2.8 eV apart.", "In 11 random cases on flat metals, a wider cell changed barriers by a mean of 0.01 eV (3% of their mean size) and at most 0.07 eV, and adsorption energies by a mean of 0.04 eV (1% of their mean size) and at most 0.11 eV. In one more the two cells' lowest sites were unlike structures, 1.1 eV apart."], "meanings": "An adsorption energy is from the clean slab and the free atom, and is negative where the atom binds. A barrier for hopping is the highest saddle on the lowest route that was found from the adatom's lowest site to a copy of it, less that site's energy. A structure counts as rearranged, and not as a site, if an atom of the slab has left its place, or if the adatom lies over 2 Å below where it would touch the slab from above (by covalent radii). In an exchange the adatom takes a surface atom's place, and that atom becomes the adatom. Its barrier also counts from the lowest site.", "doubts": ["Some of these results are doubtful; see the notes after them."], "energies_eV": {"barrier for hopping, in the easiest direction": {"r²SCAN+rVV10": 0.299, "PBEsol": 0.479, "RPBE": 0.292}, "barrier for exchange with a surface atom": {"r²SCAN+rVV10": 0.019, "PBEsol": 0.01}, "adsorption energy": {"r²SCAN+rVV10": -6.913, "PBEsol": -7.888, "RPBE": -6.452}, "energy after an exchange, from the adatom's lowest site": {"r²SCAN+rVV10": -1.807}, "adsorption energy in the rearranged structure": {"r²SCAN+rVV10": -8.72}}, "not_found": ["RPBE has no barrier for exchange with a surface atom, as it puts the saddle's structure 0.002 eV below the site's."], "agreement_between_methods": ["The barrier for hopping spans 0.187 eV among these 3 methods, or 52% of their mean size.", "The adsorption energy spans 1.436 eV among these 3 methods, or 20% of their mean size.", "Of the easiest hop and exchange, exchange is lower in r²SCAN+rVV10 and PBEsol.", "They agree on the sign of each energy that more than one of them gives."], "rates_per_second": {"about": "At 25, 100, 250 and 400 °C, for crossing one copy of that saddle from the site that its barrier counts from, by transition-state theory with no tunnelling or recrossing. The prefactors haven't been checked against measurements, and an error of 0.1 eV in a barrier changes a rate 49-fold at 25 °C and 5.6-fold at 400 °C.", "hopping, in the easiest direction": {"prefactor": "6.2e12, 7.8e12, 1.1e13, 1.4e13 (assumed to be kT/h, so these rates may be tenfold off or more)", "r²SCAN+rVV10": "5.5e7, 7.1e8, 1.4e10, 8.1e10", "PBEsol": "5.0e4, 2.6e6, 2.6e8, 3.6e9", "RPBE": "7.2e7, 8.9e8, 1.7e10, 9.1e10", "fastest_over_slowest": "1.4e3, 3.4e2, 63, 25"}, "exchange with a surface atom": {"prefactor": "6.2e12, 7.8e12, 1.1e13, 1.4e13 (assumed to be kT/h, so these rates may be tenfold off or more)", "note": "The barrier is under 3 kT from 25 °C in r²SCAN+rVV10 and PBEsol. The motion is then no longer by separate hops, and the rate is only a scale.", "r²SCAN+rVV10": "3.0e12, 4.3e12, 7.2e12, 1.0e13", "PBEsol": "4.2e12, 5.7e12, 8.7e12, 1.2e13", "fastest_over_slowest": "1.4, 1.3, 1.2, 1.2"}}, "routes_in_r²SCAN+rVV10": {"barrier for hopping, in the easiest direction": "Routes of this height span the whole plane. On the corrected potential one of them has 4 moves, of 0.9, 0.9, 0.9 and 0.9 Å, and advances by (1.4, 2.5) Å.", "barrier for exchange with a surface atom": "On the corrected potential the Al atom that is pushed out ends 2.0 Å from where the adatom was."}, "sites_and_saddles_in_r²SCAN+rVV10": {"lowest site": {"place": "an hcp hollow (above an atom of the second layer)", "nearest_neighbours_A": "2 Al at 2.30, 1 Al at 2.33, 1 Al at 2.49", "height_over_the_clean_slab's_outermost_atom_A": 0.8, "most_displaced_atom_of_the_slab": "Al, by 0.62 Å", "adatom's_Hirshfeld_moment_muB": 0.0, "change_in_the_work_function_eV": 0.12, "atoms_around_the_adatom_A": "Ir 0.00 0.00 0.00; Al 1.97 0.96 -0.68; Al -1.98 0.94 -0.67; Al -0.02 -2.25 -0.59; Al -0.01 -0.11 -2.48; Al -0.01 2.89 -0.67; Al 2.79 -1.75 -0.74; Al -2.84 -1.76 -0.75; Al 1.42 2.34 -3.07; Al -1.44 2.34 -3.07; Al 2.84 -0.14 -3.08"}, "saddle of the hop": {"energy_over_the_lowest_site_eV": 0.299, "place": "0.2 Å from an fcc hollow (above no atom of the second layer)", "nearest_neighbours_A": "2 Al at 2.31, 1 Al at 2.35", "height_over_the_clean_slab's_outermost_atom_A": 1.54, "most_displaced_atom_of_the_slab": "Al, by 0.20 Å", "adatom's_Bader_charge_e": -2.31, "adatom's_Hirshfeld_moment_muB": 0.0, "change_in_the_work_function_eV": 0.02, "adatom's_rough_share_of_the_motion_along_the_path": 0.45, "atoms_around_the_adatom_A": "Ir 0.00 0.00 0.00; Al 1.62 -0.66 -1.51; Al -1.62 -0.66 -1.51; Al 0.00 1.90 -1.37; Al 0.00 -3.02 -1.47; Al 2.90 1.89 -1.55; Al -2.91 1.89 -1.55; Al 0.00 -1.44 -3.80; Al 1.43 1.03 -3.79; Al -1.43 1.03 -3.79"}, "saddle of the exchange": {"energy_over_the_lowest_site_eV": 0.019, "nearest_neighbours_A": "1 Al at 2.28, 2 Al at 2.33, 1 Al at 2.46", "height_over_the_clean_slab's_outermost_atom_A": 0.77, "most_displaced_atom_of_the_slab": "Al, by 0.95 Å, with its neighbours 1 Ir at 2.28, 2 Al at 2.46 Å", "adatom's_Hirshfeld_moment_muB": 0.0, "change_in_the_work_function_eV": 0.16, "adatom's_rough_share_of_the_motion_along_the_path": 0.05, "atoms_around_the_adatom_A": "Ir 0.00 0.00 0.00; Al 0.00 -2.25 -0.34; Al 1.76 1.44 -0.52; Al -1.76 1.44 -0.52; Al 0.00 0.17 -2.45; Al 2.51 -1.22 -0.61; Al -2.51 -1.22 -0.61; Al 0.00 3.69 -0.76; Al 1.41 -2.24 -3.01; Al -1.41 -2.24 -3.01; Al 2.81 0.26 -3.01; Al -2.82 0.26 -3.01"}, "end of the exchange": {"energy_over_the_lowest_site_eV": -1.807, "nearest_neighbours_A": "1 Al at 2.42, 2 Al at 2.45, 2 Al at 2.46, 2 Al at 2.69, 1 Al at 2.73", "height_over_the_clean_slab's_outermost_atom_A": -0.44, "most_displaced_atom_of_the_slab": "Al, by 1.57 Å, with its neighbours 1 Ir at 2.42, 2 Al at 2.59 Å", "place": "in the place of the atom that it pushed out", "adatom's_Hirshfeld_moment_muB": 0.0, "change_in_the_work_function_eV": -0.02, "atoms_around_the_adatom_A": "Ir 0.00 0.00 0.00; Al 1.51 -0.87 1.68; Al -0.86 2.24 0.49; Al -2.37 -0.38 0.49; Al 0.71 1.34 -1.94; Al -0.81 -1.28 -1.94; Al 2.00 1.74 0.44; Al -0.51 -2.60 0.44; Al 2.00 -1.16 -1.45; Al -2.15 1.24 -1.82; Al 2.34 -3.09 0.62; Al 3.85 -0.49 0.62; Al -0.75 0.43 -4.08; Al 3.57 1.21 -1.83; Al 0.74 -3.70 -1.83"}, "other site 1": {"energy_over_the_lowest_site_eV": 0.288, "place": "an fcc hollow (above no atom of the second layer)", "nearest_neighbours_A": "3 Al at 2.32", "height_over_the_clean_slab's_outermost_atom_A": 1.57, "most_displaced_atom_of_the_slab": "Al, by 0.16 Å", "adatom's_Bader_charge_e": -2.29, "adatom's_Hirshfeld_moment_muB": 0.0, "change_in_the_work_function_eV": 0.01, "atoms_around_the_adatom_A": "Ir 0.00 0.00 0.00; Al 1.55 -0.89 -1.48; Al -1.55 -0.89 -1.48; Al 0.00 1.79 -1.48; Al 2.88 1.66 -1.57; Al -2.88 1.66 -1.57; Al 0.00 -3.33 -1.57; Al 1.43 0.82 -3.82; Al -1.43 0.82 -3.82; Al 0.00 -1.65 -3.82"}}, "clean_surface": {"work_function_eV": {"r²SCAN+rVV10": 4.07, "PBEsol": 4.03, "RPBE": 3.89}}, "free_atom": {"moment_muB": {"r²SCAN+rVV10": 3.0, "PBEsol": 3.0, "RPBE": 3.0}}, "notes_on_the_results": {"doubts": ["The search met a structure in which the atom has gone beneath the surface, or displaced or reacted with its atoms, and which is 1.81 eV lower in r²SCAN+rVV10. So any barriers are those of a metastable adatom. In r²SCAN+rVV10 that structure is the exchange's end.", "At the lowest site the atom lies at least partly within the top layer, so it is no ordinary adatom, and a hop's barrier includes its climb out."]}, "run_times": ["r²SCAN+rVV10 relaxation of a bulk metal in the DFT code (1 atoms): 7 s on 8 vCPUs (AMD EPYC).", "r²SCAN+rVV10 relaxation of a clean slab (64 atoms): 76 s on 16 vCPUs (AMD EPYC).", "search for sites and paths on the learned potential PET-MAD-S v1.6.0 (65 atoms): 865 s on 8 vCPUs (AMD EPYC).", "r²SCAN+rVV10 single points that steer the search in the DFT code, 5 runs (65 atoms): 10 to 15 s each on one H100.", "search for sites and paths on the learned potential PET-OMAD-S v1.0.0, corrected to the DFT points so far, 5 runs (65 atoms): 205 to 452 s each on 8 vCPUs (AMD EPYC, Intel Xeon).", "r²SCAN+rVV10 points that settle a minimum, and its search for lower states, in the DFT code, 3 runs (65 atoms): 29 to 45 s each on one H100.", "r²SCAN+rVV10 points that settle a saddle, and its search for lower states, in the DFT code, 4 runs (65 atoms): 31 to 48 s each on one H100.", "r²SCAN+rVV10 single point of a clean slab, with the search for lower states, in the DFT code (64 atoms): 19 s on one H100.", "r²SCAN+rVV10 states of a free atom in the DFT code (1 atoms): 242 s on 8 vCPUs (AMD EPYC).", "PBEsol relaxation of a bulk metal in the DFT code (1 atoms): 5 s on 8 vCPUs (AMD EPYC).", "PBEsol relaxation of a clean slab, 2 runs (64 atoms): 25 to 54 s each on 16 vCPUs (AMD EPYC, Intel Xeon).", "PBEsol single point of a clean slab, with the search for lower states, in the DFT code (64 atoms): 54 s on 16 vCPUs (AMD EPYC).", "PBEsol states of a free atom in the DFT code (1 atoms): 30 s on 8 vCPUs (AMD EPYC).", "PBEsol points that settle a minimum, and its search for lower states, in the DFT code, 2 runs (65 atoms): 18 to 24 s each on one H100.", "PBEsol points that settle a saddle, and its search for lower states, in the DFT code, 4 runs (65 atoms): 27 to 37 s each on one H100.", "RPBE relaxation of a bulk metal in the DFT code (1 atoms): 6 s on 8 vCPUs (AMD EPYC).", "RPBE relaxation of a clean slab, 2 runs (64 atoms): 21 to 111 s each on 16 vCPUs (Intel Xeon).", "RPBE single point of a clean slab, with the search for lower states, in the DFT code (64 atoms): 103 s on 16 vCPUs (Intel Xeon).", "RPBE states of a free atom in the DFT code (1 atoms): 49 s on 8 vCPUs (AMD EPYC).", "RPBE points that settle a minimum, and its search for lower states, in the DFT code, 2 runs (65 atoms): 18 to 25 s each on one H100.", "RPBE points that settle a saddle, and its search for lower states, in the DFT code, 4 runs (65 atoms): 22 to 35 s each on one H100."]}